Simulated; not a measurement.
{"formula": "Sb2Se3", "space_group": "R-3c", "property": "lattice thermal conductivity", "of": {"temperature_K": 300}, "method": {"name": "harmonic phonons by finite displacements in r²SCAN+rVV10", "program": "Our DFT code for the forces and phonopy 4.13 for the interpolation, with our own scripts for the force constants and sums", "known_error": "In our tests of r²SCAN, 11 of 136 crystals with a measured structure had an imaginary mode, and in 7 crystals whose lowest mode was at 20i to 73i cm⁻¹, VASP's lay within 9 cm⁻¹ of it."}, "notes": ["Wavevectors q are in the reciprocal axes of the conventional cell.", "The values leave out spin–orbit coupling.", "The remaining notes are on the crystal's structure and ground state.", "The ground state's two gaps alone don't show whether spin–orbit coupling has inverted the bands."], "caution": "Some of these results are doubtful; see the notes after them.", "values": {"conductivity_W_per_m_K": null}, "structure": {"cell": {"a": 7.324, "c": 19.223}, "sites": [["Sb", "12c", 0, 0, 0.1577], ["Se", "18e", 0.2922, 0, 0.25]], "relaxed_in": "r²SCAN+rVV10", "starting_structure": "a calculated one from the Alexandria database"}, "ground_state": {"method": "r²SCAN+rVV10", "program": "our DFT code", "energy_above_hull_meV_per_atom": 115, "magnetic_order": "none"}, "notes_on_the_results": {"notes": ["No conductivity was calculated, since the Boltzmann equation needs every phonon to be real.", "With so small a gap the electrons are smeared by 0.15 eV, as a metal's are, which can put some of them across it.", "There are imaginary modes at 3 of the 4 wavevectors that were calculated. The lowest calculated mode is 43i cm⁻¹ at q = (0, 1/2, 1). It has 58% of its kinetic energy on Sb and 42% on Se. So the crystal would distort at 0 K, unless zero-point motion prevents it. Heat can make such a structure stable, which harmonic phonons can't show.", "The remaining notes are on the crystal's structure and ground state.", "The crystal lies 115 meV per atom above another structure of this formula, a measured one (COD 1537807) in space group Pnma, whose strongest bonds, judged by their lengths, form chains.", "In r²SCAN+rVV10, a gap as narrow as this crystal's is often half the real one, or less."]}, "run_times": {"this_property": ["Our DFT code, r²SCAN+rVV10 single point (10 atoms, 6×6×6 k-mesh): 20 s on 4 vCPUs (AMD EPYC).", "Our DFT code, r²SCAN+rVV10 single point, 25 runs: from 19 s (10 atoms, 6×6×6 k-mesh) to 87 s (20 atoms, 108 k-points) on 16 vCPUs (AMD EPYC), summing to 21 min.", "phonopy, phonon spectrum and thermal properties from given force constants (10 atoms): 2 s on 4 vCPUs (AMD EPYC).", "phonopy, phonon density of states from given force constants (10 atoms): 1 s on 4 vCPUs (AMD EPYC).", "Together these used 5.7 vCPU-hours."]}}